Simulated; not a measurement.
{"formula": "GeS2", "space_group": "P4_2/nmc", "property": "lattice thermal conductivity", "of": {"temperature_K": 600}, "method": {"name": "the phonons' Boltzmann equation with three-phonon, four-phonon and isotope scattering, and wave-like tunnelling between branches, on forces from r²SCAN+rVV10", "program": "The DFT code, phono3py 4.13 and FourPhonon 1.3, with our own scripts for the force constants", "known_error": "In our test of r²SCAN+rVV10 near 300 K on 14 crystals of layers or chains, and none of molecules, it was typically a factor of 1.4 from the measured value, and mostly too high."}, "notes": ["The conductivity is a mean over directions, for the perfect lattice as it is at 0 K, whether or not that survives to this temperature.", "The force constants were fitted to the forces in 108 randomly displaced supercells, with Born charges found by perturbation theory with r²SCAN.", "Across weak bonds the value is the least sure: in three layered crystals, other random supercells moved it by 11 to 24%, and the ratio of the best direction to the worst by up to 37%.", "The strongest bonds set the cubic forces' share, which says little of a loosely held atom.", "The carriers' medians are weighted by the heat that each mode carries, and that of the free path needn't be the product of the other two. These medians follow whichever modes still carry the heat, so more scattering can raise them.", "The carriers' speed along a direction is only its part that way, and the figures that name no direction are of the mean.", "Branches are counted from the lowest at each wavevector.", "The phonons' mesh has 1,805 wavevectors, and a listed mode's share of the heat is that of all its equivalent wavevectors together. The modes nearest Γ also stand for the longer waves that the mesh misses, so their shares, and those of the lowest frequencies, depend on the mesh. The four-phonon rates are sampled at random, so the lifetime and share of a mode that is scattered mostly that way can be far off.", "Tunnelling between branches is in the conductivity, and is left out of the shares of the heat and of the medians.", "The grains' walls are taken to scatter every phonon. The values by axis within one grain have the bulk crystal's tunnelling.", "Wavevectors q are in the reciprocal axes of the conventional cell.", "The remaining notes are on the crystal's structure and ground state.", "A real form can lie above another if it is made at high pressure or temperature. DFT can also misrank two forms, as r²SCAN puts rutile above anatase, and hcp Co above bcc.", "The gap in r²SCAN+rVV10 is typically 20 to 30% too narrow, by our tests."], "caution": "Some of these results are doubtful; see the notes after them.", "values": {"conductivity_W_per_m_K": 12, "conductivity_by_axis_W_per_m_K": {"a": 17, "b": 17, "c": 0.64}, "isotopically_pure_conductivity_W_per_m_K": 12, "conductivity_in_100_nm_grains_W_per_m_K": 9.0, "conductivity_by_axis_within_one_100_nm_grain_W_per_m_K": {"a": 13, "b": 13, "c": 0.45}, "frequency_below_which_heat_is_carried_in_100_nm_grains_cm-1": {"50%": 87, "90%": 156}, "percent_of_heat_by_the_lowest_three_branches_in_100_nm_grains": 52, "lattice_thermal_diffusivity_mm2_per_s": 6.5, "isochoric_heat_capacity_MJ_per_m3_K": 1.81, "heat_carriers": {"median_free_path_nm": 25, "median_speed_km_per_s": 3.8, "median_lifetime_ps": 6.0, "percent_of_heat_capacity_that_carries_half_the_heat": 6.1}, "heat_carriers_along_the_best_direction": {"median_speed_km_per_s": 3.6, "median_lifetime_ps": 6.0, "percent_of_heat_capacity_that_carries_half_the_heat": 2.9}, "heat_carriers_along_the_worst_direction": {"median_speed_km_per_s": 1.5, "median_lifetime_ps": 16, "percent_of_heat_capacity_that_carries_half_the_heat": 0.16}, "frequency_below_which_heat_is_carried_cm-1": {"50%": 78, "90%": 148}, "percent_of_heat_by_frequency_cm-1": {"0 to 40": 15, "40 to 60": 16, "60 to 80": 21, "80 to 100": 15, "100 to 120": 11, "120 to 140": 10, "140 to 160": 5, "160 to 180": 3, "over 180": 4}, "percent_of_heat_by_branch": {"1": 16, "2": 18, "3": 22, "4": 16, "5": 10, "6": 8, "7 to 18": 9}, "modes_that_carry_the_most_heat": [{"branch": 3, "at": "q = (1/19, 0, 1/5)", "equivalent_wavevectors": 8, "frequency_cm-1": 36, "speed_km_per_s": 6.1, "lifetime_ps": 25, "percent_of_heat": 1.9}, {"branch": 3, "at": "q = (1/19, 0, 0)", "equivalent_wavevectors": 4, "frequency_cm-1": 34, "speed_km_per_s": 6.5, "lifetime_ps": 37, "percent_of_heat": 1.6}, {"branch": 2, "at": "q = (2/19, 1/19, 1/5)", "equivalent_wavevectors": 16, "frequency_cm-1": 38, "speed_km_per_s": 5.7, "lifetime_ps": 14, "percent_of_heat": 1.4}, {"branch": 2, "at": "q = (2/19, 1/19, 0)", "equivalent_wavevectors": 8, "frequency_cm-1": 36, "speed_km_per_s": 6.1, "lifetime_ps": 20, "percent_of_heat": 1.1}, {"branch": 3, "at": "q = (1/19, 1/19, 0)", "equivalent_wavevectors": 4, "frequency_cm-1": 34, "speed_km_per_s": 4.8, "lifetime_ps": 49, "percent_of_heat": 1.0}, {"branch": 3, "at": "q = (1/19, 1/19, 1/5)", "equivalent_wavevectors": 8, "frequency_cm-1": 37, "speed_km_per_s": 4.4, "lifetime_ps": 28, "percent_of_heat": 1.0}, {"branch": 2, "at": "q = (3/19, 1/19, 1/5)", "equivalent_wavevectors": 16, "frequency_cm-1": 40, "speed_km_per_s": 4.6, "lifetime_ps": 13, "percent_of_heat": 0.8}, {"branch": 1, "at": "q = (4/19, 1/19, 1/5)", "equivalent_wavevectors": 16, "frequency_cm-1": 43, "speed_km_per_s": 4.9, "lifetime_ps": 11, "percent_of_heat": 0.8}], "heat_capacity_weighted_anharmonic_linewidth_percent_of_frequency": 1.8, "cubic_forces_at_classical_thermal_displacements_percent_of_harmonic": 22, "four_phonon_percent_of_heat_carrying_phonons_scattering": 16, "tunnelling_percent_of_conductivity": 2}, "structure": {"origin_choice": 2, "cell": {"a": 3.476, "c": 11.006}, "sites": [["Ge", "2a", 0.75, 0.25, 0.75], ["S", "4d", 0.25, 0.25, 0.1221]], "relaxed_in": "r²SCAN+rVV10", "starting_structure": "a calculated one from the Materials Project"}, "ground_state": {"method": "r²SCAN+rVV10", "program": "dft", "energy_above_hull_meV_per_atom": 26, "magnetic_order": "none"}, "notes_on_the_results": {"notes": ["The conductivity would be 25% higher without four-phonon scattering, and 12% lower in the relaxation-time approximation.", "Our own correction for the longest sound waves, which phono3py's mesh samples poorly, gives 3% of the conductivity.", "By the fitted force constants, the lowest optical mode at Γ is 41 cm⁻¹, moving the atoms mostly perpendicular to c, with 57% of its kinetic energy on Ge and 43% on S; and the lowest mode of the waves that double the cell, at Z, is 20 cm⁻¹, moving the atoms mostly perpendicular to c, with 55% of its kinetic energy on Ge and 45% on S. Under 40 cm⁻¹ the fit can be off by tens of cm⁻¹, and can hide a weak instability.", "A separate calculation of its harmonic spectrum, by frozen waves, found no imaginary mode at its own wavevectors.", "The remaining notes are on the crystal's structure and ground state.", "The crystal lies 26 meV per atom above another structure of this formula, a measured one (COD 1528803) in space group I-42d, whose strongest bonds, judged by their lengths, form a three-dimensional network."]}, "run_times": {"this_property": ["Drawing of randomly displaced supercells: 1 s on 4 vCPUs (AMD EPYC).", "r²SCAN+rVV10 single point, 88 runs: from 6 s (30 atoms, 10 k-points) to 17 s (30 atoms, 42 k-points) on 16 vCPUs, summing to 13 min.", "r²SCAN+rVV10 single point, 24 runs (18 atoms): from 9 s (20 k-points) to 13 s (24 k-points) on 4 vCPUs (AMD EPYC), summing to 4.4 min.", "r²SCAN DFPT permittivity and Born charges with their ground state (6 atoms, 128 k-points, 432-point k-mesh for the density and further k-points of its own for the field's response): 62 s on 4 vCPUs (AMD EPYC).", "phono3py and FourPhonon, phonon Boltzmann transport with three-phonon scattering and randomly sampled four-phonon processes, after a fit of force constants to given forces (6 atoms, 1,805 three-phonon q-points): 3.8 min on 16 vCPUs (Intel Xeon).", "Together these used 4.7 vCPU-hours."]}}